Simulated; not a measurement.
{"formula": "VOF", "space_group": "Pnma", "property": "relaxed structure and formation energy", "method": {"name": "r²SCAN+U (U = 1 eV on V)", "program": "dft", "known_error": "On oxides and halides with a U in our tests, it missed measured formation enthalpies by 0.03 eV per atom and volumes by 1% on average. Its competing phases and elements may have used any of our builds. Put on one zero, their energies agreed within 0.13 meV per atom in nine of ten, but about one magnetic run in fifty ended in another state."}, "notes": ["A learned potential took the relaxation's first steps, and DFT finished it. No distortion of lower symmetry was looked for, except any that an order of spins or orbitals brings, so the crystal may be unstable against one.", "The hull is built from a list of measured and predicted phases of these elements, in the same method. Most of those were relaxed by a learned potential and then loosely by DFT, which in a few left the potential's cell as it was.", "The energies of the metals with a U, and of O₂, F₂ and Cl₂, each have a shift that is fitted to measured formation enthalpies.", "In our tests on fluorides of Cr and Co, the method favoured the metal's higher valence by about 0.2 eV per metal atom, which bears on the energy above the hull.", "The formation energy is relative to V's fitted energy, O₂'s fitted energy and F₂'s fitted energy.", "In our tests on oxides, the gap in r²SCAN with a U missed measured ones by 0.5 eV on average, and was about as often too wide as too narrow.", "r²SCAN+U can choose the wrong magnetic order, or give one to a crystal that really has none."], "caution": "Some of these results are doubtful; see the notes after them.", "values": {"formation_energy_eV_per_atom": -2.816, "energy_above_hull_meV_per_atom": 31, "band_gap_eV": 1.46, "gap_is_direct": true, "least_direct_gap_eV": 1.46, "density_g_per_cm3": 4.81, "volume_Å3_per_atom": 9.9, "magnetic_order": "ferromagnetic", "kind_of_order_is_decided_in_this_method": true, "net_moment_μB_per_formula_unit": 2.0, "dimensions_of_bonding": 3, "is_polar": false, "nearest_neighbours_Å": {"V–O": 2.01, "V–F": 2.08}, "neighbours": {"V": "4 O (1 at 2.01, 2 at 2.04 and 1 at 2.06 Å) and 3 F (1 at 2.08 and 2 at 2.09 Å)", "O": "4 V (1 at 2.01, 2 at 2.04 and 1 at 2.06 Å)", "F": "3 V (1 at 2.08 and 2 at 2.09 Å)"}, "shortest_distances_of_other_pairs_Å": {"V–V": 3.07}, "lowest_mixture_of_other_formulas": [{"formula": "V2O3", "space_group": "C2/c", "share_of_atoms": 0.556, "formation_energy_eV_per_atom": -2.517, "structure_is_from": "the Materials Project"}, {"formula": "VF3", "space_group": "R-3c", "share_of_atoms": 0.444, "formation_energy_eV_per_atom": -3.192}], "energy_above_that_mixture_meV_per_atom": 1}, "measured": ["Measured on VOF (rutile, P42/mnm): density 4.41 g/cm³ (X-ray density, X-ray cell).", "Measured on VOF (rutile, P42/mnm): density 4.46 g/cm³ (directly observed density)."], "structure": {"cell": {"a": 7.094, "b": 3.247, "c": 5.157}, "sites": [["V", "4c", 0.1557, 0.25, 0.1347], ["O", "4c", 0.3738, 0.25, 0.3978], ["F", "4c", 0.3861, 0.25, 0.884]], "relaxed_in": "r²SCAN+U (U = 1 eV on V)", "before_relaxation": {"source": "a calculated one from the Materials Project", "space_group": "Pnma", "cell": {"a": 7.238, "b": 3.308, "c": 5.255}, "sites": [["V", "4c", 0.1552, 0.25, 0.1336], ["O", "4c", 0.3741, 0.25, 0.3968], ["F", "4c", 0.3845, 0.25, 0.8817]]}}, "notes_on_the_results": {"notes": ["Through its 4 O and 3 F, V shares edges with 8 V, and corners with 2 V.", "The crystal lies 31 meV per atom above another structure of this formula, one from our own calculations in space group Pmn2_1. That structure has a formation energy of −2.847 eV per atom and 11.0 Å³ per atom, and is listed with 6 atoms in its primitive cell. On its own mesh of k-points, that structure's gap is 0.7 eV in r²SCAN+U (a full calculation may find another magnetic order, and a gap that differs by about 1 eV).", "The gap depends on the magnetic order: on the k-points of the final runs in r²SCAN+U, an order with opposed spins at +6.7 meV per V has a gap about 0.5 eV wider than the given order's.", "Occupations of the d shells' natural orbitals, out of 1 for each spin, with U = 1 eV on V: V, majority 0.99 × 2, 0.24, 0.21, 0.17 and minority 0.18, 0.17, 0.13, 0.06 × 2.", "The electrons with a U may settle in several states, and this is the lowest that a search found in this cell.", "The band gap is direct, at Γ. Both edges of the gap belong to the majority spin."]}, "run_times": {"relaxation_and_ground_state": ["The learned potential PET-OMat, first guess at the structure, which DFT may not use (12 atoms): 7 s on 4 vCPUs (AMD EPYC).", "r²SCAN+U single point, 14 runs (12 atoms): from 7 s (90 k-points, light settings) to 38 s (320 k-points, spin-polarised) on 4 vCPUs (Intel Xeon), summing to 3.7 min.", "r²SCAN+U single point, 12 runs (spin-polarised): from 5 s (24 atoms, 48 k-points, light settings) to 18 s (48 atoms, 90 k-points) on 16 vCPUs, summing to 1.9 min.", "r²SCAN+U search for the lowest filling of the orbitals, 2 runs (12 atoms, 30 k-points, spin-polarised, light settings): 10 to 11 s each on 4 vCPUs (Intel Xeon).", "r²SCAN+U relaxation, 3 runs (spin-polarised): from 5 s (12 atoms, 90 k-points, 6 steps) to 33 s (24 atoms, 180 k-points, 5 steps) on 16 vCPUs, summing to 69 s.", "r²SCAN+U single point with band energies, 2 runs (12 atoms, 360 k-points, spin-polarised): 11 s (bands at 24 k-points) and 16 s (bands at 109 k-points) on 16 vCPUs (Intel Xeon).", "Together these used 72 vCPU-minutes."]}}